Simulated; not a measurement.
{"formula": "Rb6PuO6", "space_group": "R-3", "property": "magnetic ground state among collinear orders", "method": {"name": "r²SCAN", "program": "dft", "known_error": "On compounds of Ce, Yb and the actinides in our tests, it told rightly whether a magnet has a net moment or is an antiferromagnet in 29 of 41, and gave moments to 30 of 43 that have no magnetic order."}, "notes": ["The moments are spins alone, and a site's is that within a sphere whose radius is about 0.4 of its atom's shortest bond.", "The values with spin–orbit coupling rest on a further run, with no atom moved and the spins started along c. All the others leave it out. A small change in an actinide's spin doesn't show that the coupling matters little.", "A partly filled 5f shell has several states in r²SCAN, and a calculation can end in one that is up to 0.1 eV per atom above the lowest, with another gap and another ranking of the magnetic orders.", "The moments on plutonium are the spins alone, without the orbital moment, which opposes the spin and is usually as large or larger. The real moments on plutonium, and their order, may be quite different, or they may vanish.", "r²SCAN puts the filled 5f levels of plutonium too high and the empty ones too low, so the real gap may be much wider than r²SCAN's, as it was by 1.5 to 2 eV in our tests of three dioxides."], "caution": "Some of these results are doubtful; see the notes after them.", "values": {"magnetic_order": "ferromagnetic", "kind_of_order_is_decided_in_this_method": false, "net_moment_μB_per_formula_unit": 2.0, "magnetisation_T": 0.083, "site_moments_μB": {"Pu": 2.13, "O": -0.08}, "with_spin_orbit": {"sizes_of_spin_moments_μB": {"Pu": 0.0}, "net_spin_moment_μB_per_formula_unit": 0.0}, "without_it_on_the_same_k_points": {"sizes_of_spin_moments_μB": {"Pu": 2.13}, "net_spin_moment_μB_per_formula_unit": 2.0}, "list_of_orders": [{"order": "parallel spins", "energy_meV_per_magnetic_atom": 0}, {"order": "spins opposed in 1/3 of the Pu–Pu pairs at 6.72 Å", "energy_meV_per_magnetic_atom": 0.3}, {"order": "spins opposed in 2/3 of the Pu–Pu pairs at 6.72 Å", "energy_meV_per_magnetic_atom": 0.5}, {"order": "spins opposed in all of the Pu–Pu pairs at 6.72 Å", "energy_meV_per_magnetic_atom": 0.7}]}, "structure": {"cell": {"a": 10.455, "c": 8.869}, "sites": [["Rb", "18f", 0.0475, 0.2549, 0.6666], ["Pu", "3a", 0, 0, 0], ["O", "18f", 0.0342, 0.178, 0.138]], "relaxed_in": "r²SCAN", "starting_structure": "a guess, made by putting other elements into another crystal's structure, and relaxing or resizing it with learned potentials"}, "ground_state": {"method": "r²SCAN", "program": "dft", "energy_above_hull_meV_per_atom": 0}, "notes_on_the_results": {"notes": ["By their coarse meshes of k-points, the list's energies can be several meV off.", "The lowest orders that were compared lie within 1 meV per magnetic atom of each other, so in this method the crystal would order only below about 10 K, if at all, unless other pairs of spins couple more strongly.", "The magnetic order is undecided, since the lowest states are too close to rank with confidence. One of them has opposed spins and no net moment, and the values are for another.", "This is the lowest state found from five collinear starts. The list's distances and energies, per Pu, are from rougher runs with fewer k-points, on the structure relaxed from parallel spins. With the full k-points, and relaxed only where that promised a gain, the best other state lies 0.2 meV per Pu higher. In the rougher runs, an opposed order at +0.7 meV per Pu has a gap in r²SCAN that is 0.06 eV wider than parallel spins'. The list leaves out the state without moments, which lies at +433.", "In a run with spin–orbit coupling, the spin density nearly cancels within each atom and over the cell, but it doesn't vanish. The magnetic orders were compared without the coupling, which can change which is lowest.", "A run with spin–orbit coupling can settle in several states, so it was started both afresh and from the saved density of a run without the coupling. A further start, from very small moments on Pu, ended 59 meV per Pu atom below the lower of those, which had a gap of 0.67 eV. So that further start gives the values with the coupling. In the state that is given, Pu's spin density nearly cancels within the atom, so its moment may exist only without the coupling. These starts can't rule out a still lower state. Each run that read the density was on the DFT code, and its time includes a repeat of the run that saved it."]}}